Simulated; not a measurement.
{"formula": "LaVO4", "space_group": "P2_1/c", "property": "point defect", "of": {"defect": "V on La's site"}, "method": {"name": "r²SCAN supercell at one k-point, searched from several starting structures in PBEsol, relaxed in VASP, given its energies by single points in our DFT code, corrected for its size, and set against HSE06's band edges", "program": "VASP 6.6.1 for the supercells' structures, with our DFT code for their energies, our DFT code for the band edges and the permittivity, and pydefect 0.10.1 for the correction", "known_error": "This sort of defect wasn't checked systematically, but donors' levels deeper than 0.1 eV were 0.4 eV from measured ones on average, and anion vacancies' 0.6 eV; formation energies were 0.5 eV off for Schottky and Frenkel pairs, nearly all in halides, and a like calculation of neutral oxygen vacancies was 0.8 eV off. All those tests but the oxygen vacancies' had VASP's energies for the supercells, and not our DFT code's. The cells weren't relaxed again in our DFT code, which would usually change the energies only slightly. A capture's relaxation and emission peak are more sensitive to that."}, "notes": ["Those differ slightly, which adds to the error of any difference between the runs, and can by itself fail a check.", "Charges from +3 to −2 were calculated, in a supercell of 72 atoms whose images lie 9.9 Å apart. There, at one mean-value k-point, away from Γ, VASP relaxed 35 defect structures with PBEsol, and then, with r²SCAN, the best at each charge that the defect held. A relaxation stops, often at its first step in the second functional, once it is predicted to gain under 4 meV more in the first or 8 meV in the second, and that gain is counted. One that runs out of steps may have up to 50 meV left. The size correction (after Kumagai and Oba) uses a static permittivity of 13.4 to 18.7 by axis.", "The remaining notes are on the crystal's structure and ground state.", "A real form can lie above another if it is made at high pressure or temperature. DFT can also misrank two forms, as r²SCAN puts rutile above anatase, and hcp Co above bcc.", "In our tests on thirteen oxides of pentavalent V, the gap in r²SCAN was from 13% narrower than the measured one to 30% wider, and more often wider."], "caution": "Some of these results are doubtful; see the notes after them.", "values": {"host_band_gap_eV": 5.15, "stable_charges": [3, 2, 1, 0, -1, -2], "transition_levels": [{"charges": "+3/+2", "above_valence_band_eV": 0.45, "below_conduction_band_eV": 4.7}, {"charges": "+2/+1", "above_valence_band_eV": 2.55, "below_conduction_band_eV": 2.6}, {"charges": "+1/0", "above_valence_band_eV": 2.59, "below_conduction_band_eV": 2.56}, {"charges": "0/-1", "above_valence_band_eV": 3.52, "below_conduction_band_eV": 1.63}, {"charges": "-1/-2", "above_valence_band_eV": 5.0, "below_conduction_band_eV": 0.15}], "formation_energy_with_fermi_level_at_valence_band_top_eV": {"+3": -3.47, "+2": -3.02, "+1": -0.46, "0": 2.12, "-1": 5.64, "-2": 10.64}, "formation_energy_with_fermi_level_in_mid_gap_eV": 2.11, "growth_for_these_energies": {"favours_the_defect": "most", "chemical_potentials_from_elements_at_0_K_eV": {"V": -3.98, "La": -7.89}, "in_equilibrium_with": ["solid V₉O₁₇", "solid V₆O₁₃ from the Materials Project"]}, "opposite_growth": {"chemical_potentials_from_elements_at_0_K_eV": {"V": -7.7, "La": -7.56}, "in_equilibrium_with": ["O₂ gas at 1000 K and 1 bar", "solid La₂O₃ from the Materials Project"], "adds_to_formation_energy_eV": 4.05}, "unpaired_electrons": {"+3": 1, "+2": 0, "+1": 1, "0": 2, "-1": 3, "-2": null}, "capture_of_a_carrier": {"charge_before": 0, "captures": "hole", "zero_phonon_line_eV": 2.59, "relaxation_energy_eV": 1.05, "mean_phonon_energy_meV": 68, "huang_rhys_factor": 15.5, "classical_barrier_to_nonradiative_capture_eV": 0.56, "emission_peak_if_radiative_eV": 1.54, "emission_width_at_300_K_eV": 0.67}}, "structure": {"cell": {"a": 6.724, "b": 7.29, "c": 8.4, "beta": 125.73}, "sites": [["La", "4e", 0.1756, 0.1564, 0.2781], ["V", "4e", 0.3138, 0.6649, 0.1988], ["O", "4e", 0.1116, 0.6562, 0.6141], ["O", "4e", 0.1814, 0.0016, 0.7541], ["O", "4e", 0.3424, 0.6054, 0.0181], ["O", "4e", 0.391, 0.2202, 0.1183]], "relaxed_in": "r²SCAN", "starting_structure": "a measured one from the Crystallography Open Database"}, "ground_state": {"method": "r²SCAN", "program": "our DFT code", "energy_above_hull_meV_per_atom": 10, "magnetic_order": "none"}, "notes_on_the_results": {"notes": ["Aligned by the mean electrostatic potential, HSE06's valence-band top lies 0.67 eV below r²SCAN's, and its conduction-band bottom 0.58 eV above r²SCAN's, whose gap is 3.90 eV with the supercell's settings. Unless it is said below, a deep level stays put while those edges move, so its depth changes by that edge's shift.", "The formation energies and levels are from single points in our DFT code with r²SCAN, at the same k-point, on the structures that VASP relaxed: the perfect cell's and the defect's at charges of +3, +2, +1, 0, −1 and −2. The elements' energies are our DFT code's too, as the chemical potentials are. The structures, the spins, the orbitals that decide which states count and the relaxation that follows a capture are VASP's. So are r²SCAN's own gap and band edges above, and the energy by which the perfect crystal traps a carrier, which therefore compares only roughly with the energies here.", "At a charge of +2, it has 5 O at 1.57 to 2.02 Å, where La had 9 O at 2.50 to 2.91 Å (of which 4 O are now 3.43 to 3.77 Å away), and lies 1.1 Å off the site, and one O atom has moved 2.6 Å towards the defect's site. At a charge of +1, with one unpaired electron and 84% of the atoms' spin on one V, it has 6 O at 1.84 to 2.31 Å, where La had 9 O at 2.50 to 2.91 Å (of which 3 O are now 3.26 to 3.75 Å away), and lies 0.7 Å off the site, and 2 O atoms have moved 0.8 to 0.9 Å towards the defect's site. At a charge of +3, with one unpaired electron and 54% of the atoms' spin on one O, it has 5 O at 1.58 to 2.00 Å, where La had 9 O at 2.50 to 2.91 Å (of which 4 O are now 3.40 to 3.79 Å away), and lies 1.1 Å off the site, and one O atom has moved 2.8 Å towards the defect's site. At a charge of 0, with two unpaired electrons and 90% of the atoms' spin on one V, it has 6 O at 1.98 to 2.24 Å, where La had 9 O at 2.50 to 2.91 Å (of which 3 O are now 3.14 to 3.68 Å away), and lies 0.7 Å off the site. At a charge of −1, with three unpaired electrons and 82% of the atoms' spin on one V, it has 5 O at 1.96 to 2.15 Å, where La had 9 O at 2.50 to 2.91 Å (of which 4 O are now 3.07 to 3.45 Å away), and lies 0.8 Å off the site.", "At a charge of 0 the defect can capture a hole from the valence-band top, which frees 2.59 eV. The atoms then move, by 3.3 amu^½ Å in mass-weighted distance, and give 1.05 eV to phonons, so the emission peaks at 1.54 eV. Of that relaxation, 0.32 eV is the correction for the cell's size, mostly for the ions' polarisation beyond it. The motion and its forces are only those within the cell. By the forces that set off that motion, the phonons' mean energy is 68 meV, and so the Huang–Rhys factor is 16. That makes the band 0.63 eV wide at half its height in the cold, and 0.67 eV at 300 K. The two states' parabolas cross 0.56 eV up, which is the classical barrier to capture without light. Any error in HSE06's gap passes into these energies. Stiff modes rule the phonons' mean energy, so the Huang–Rhys factor is a lower bound. This isn't the light of a transition within V's own d or f shells, which wasn't calculated. The hole is taken from its band's edge, though by this method it first traps itself in this crystal, by 0.49 eV, which would lower the zero-phonon line by as much. In our tests in GaN, this method's emission peaks were 0.15 to 0.9 eV too low.", "Where V has a partly filled d or f shell, its levels are less sure, since r²SCAN misplaces such a shell. The spin isn't settled, since with four unpaired electrons the charge of −2 lies only about 0.02 eV higher than with two. That near the conduction-band bottom, and at so high a charge, (−1/−2) may not lie in the gap at all, given the error of the correction for the cell's size.", "O₂ is taken as no richer than at 1000 K and 1 bar, and all else is at 0 K. With the Fermi level less than 1.51 eV above the valence-band top its energy is below zero, so it would form until it had pushed the Fermi level back.", "The level (+3/+2) lies inside r²SCAN's own valence band, and would leave the gap if it moved with that edge to HSE06's. The level (−1/−2) lies inside r²SCAN's own conduction band, and would leave the gap if it moved with that edge to HSE06's. By this method, the last hole at a charge of +3 is bound hardly more deeply, if at all, than one that traps itself in the perfect crystal, which gains 0.49 eV with its self-interaction avoided. So it may belong or pass to the host, and that charge may not be stable. By this method, the last electron at a charge of −2 is bound hardly more deeply, if at all, than one that traps itself in the perfect crystal, which gains 0.87 eV with its self-interaction avoided. So it may belong or pass to the host, and that charge may not be stable. The charge +1 is stable by only 0.02 eV, which is within this method's error, so it may not be stable at all. Its structure at a charge of −2 isn't described here, and may differ by bonds that are broken or made. Only the nearest neighbours are listed, so longer bonds may be left out. In such a compound of V, HSE06's gap may be too wide as well as too narrow, and the levels' depths err with it. The edges' error also passes into the formation energies of charged states, and of those with a shallow or localised carrier.", "The remaining notes are on the crystal's structure and ground state.", "The crystal lies 10 meV per atom above another structure of this formula, one from the Materials Project in space group I4_1/amd."]}, "run_times": {"this_property": ["Our DFT code, r²SCAN single point (24 atoms, 36 k-points): 26 s on 4 vCPUs (Intel Xeon).", "Our DFT code, HSE06 single point with band energies (24 atoms, 20 k-points, bands at 3 k-points): 2.5 min on 16 vCPUs (AMD EPYC).", "Our DFT code, r²SCAN single point with band energies (24 atoms, 60 k-points, bands at 4 k-points): 11 s on 16 vCPUs (AMD EPYC).", "Our DFT code, r²SCAN DFPT Γ-point phonons, permittivity and Born charges with their ground state (24 atoms, 36 k-points, further k-points of its own for the field's response): 1.7 min on 16 vCPUs (AMD EPYC).", "pydefect, finite-size charge corrections, 35 runs: 2 to 4 s each on 4 vCPUs, summing to 78 s.", "Our DFT code, r²SCAN single point, 7 runs (72 atoms, 1 k-point): from 97 s to 5.9 min (spin-polarised, charged cell) on 4 vCPUs (Intel Xeon), summing to 26 min.", "Its runs, timed or not, include those on the perfect crystal, and any on an element, but not those behind its hull of competing phases."]}}